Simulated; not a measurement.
{"formula": "Hf3Mn2Co", "space_group": "Pmmm", "property": "relaxed structure and formation energy", "method": {"name": "r²SCAN", "program": "our DFT code", "known_error": "On magnetic metals in our tests, it missed measured formation enthalpies by 0.08 eV per atom and volumes by 2% on average. Its competing phases and elements may have used any of our builds. Put on one zero, their energies agreed within 0.13 meV per atom in nine of ten, but about one magnetic run in fifty ended in another state."}, "notes": ["A learned potential took the relaxation's first steps, and DFT finished it. No distortion of lower symmetry was looked for, except any that an order of spins or orbitals brings, so the crystal may be unstable against one.", "The values with spin–orbit coupling rest on a further run, with no atom moved and the spins started along c. All the others leave it out. In our tests on six compounds, our DFT code and VASP differed by 0.01 eV per atom on average in the coupling's effect on the formation energy.", "The hull is built from a list of measured and predicted phases of these elements, in the same method. Most of those were relaxed by a learned potential and then loosely by DFT, which in a few left the potential's cell as it was.", "In our tests the cohesive energies of 22 transition metals missed by 0.4 eV per atom on average, and a compound carries its elements' errors in proportion.", "The states at the Fermi level are averaged over about 0.1 eV.", "A label such as Hf1 counts that element's sites, in the structure's order.", "The formation energy is relative to hcp Hf, antiferromagnetic δ-Mn (lower in r²SCAN than its usual form) and ferromagnetic fcc Co (lower in r²SCAN than its usual form).", "Our list of phases has no other structure of this formula, so none was compared.", "r²SCAN puts the magnetic metals Cr, Fe and Co too low in energy beside many of their compounds, so one that has been made can seem unstable, most of all where that element is among its competing phases. In our tests, the formation energies of CoSb, Co₂P, Zr₂Co, HfCo₂, FeGe, FeSi and Cr₃Si lay about 0.1 to 0.2 eV per atom above measured ones, but those of Pt's alloys with Cr or Fe (CrPt₃, FePt, FePt₃ and Fe₃Pt) lay about as far below.", "r²SCAN can give a metal moments that are too large, or that the real one lacks, and can choose the wrong order."], "structure": {"cell": {"a": 3.186, "b": 6.399, "c": 9.528}, "sites": [["Hf", "2m", 0, 0.2321, 0], ["Hf", "4u", 0, 0.2459, 0.3331], ["Mn", "2s", 0.5, 0, 0.1731], ["Mn", "2t", 0.5, 0.5, 0.1531], ["Co", "1d", 0.5, 0, 0.5], ["Co", "1h", 0.5, 0.5, 0.5]], "relaxed_in": "r²SCAN", "before_relaxation": {"source": "a calculated one from the Alexandria database", "space_group": "P4/mmm", "cell": {"a": 3.162, "c": 9.421}, "sites": [["Hf", "1a", 0, 0, 0], ["Hf", "2g", 0, 0, 0.3325], ["Mn", "2h", 0.5, 0.5, 0.1702], ["Co", "1d", 0.5, 0.5, 0.5]]}}, "values": {"formation_energy_eV_per_atom": -0.138, "energy_above_hull_meV_per_atom": 96, "cohesive_energy_eV_per_atom": 5.18, "band_gap_eV": 0.0, "states_at_fermi_level_per_eV_per_atom": 0.61, "unenhanced_sommerfeld_coefficient_mJ_per_K2_per_mol_of_atoms": 1.43, "density_g_per_cm3": 12.04, "volume_Å3_per_atom": 16.19, "magnetic_order": "ferrimagnetic", "kind_of_order_is_decided_in_this_method": true, "net_moment_μB_per_formula_unit": 2.04, "formation_energy_with_spin_orbit_eV_per_atom": -0.148, "band_gap_with_spin_orbit_eV": 0.0, "states_at_fermi_level_with_spin_orbit_per_eV_per_atom": 0.61, "dimensions_of_bonding": 3, "is_polar": false, "nearest_neighbours_Å": {"Hf–Mn": 2.71, "Hf–Co": 2.75}, "neighbours": {"Hf1": "8 Mn (4 at 2.73 and 4 at 2.76 Å) and 6 Hf at 2.97 to 3.43 Å", "Hf2": "4 Mn (2 at 2.71 and 2 at 2.85 Å), 4 Co (2 at 2.75 and 2 at 2.78 Å) and 6 Hf at 3.15 to 3.25 Å", "Mn1": "8 Hf (4 at 2.71 and 4 at 2.73 Å), 1 Co at 3.11 Å and 5 Mn (2 at 3.19, 2 at 3.21 and 1 at 3.30 Å)", "Mn2": "8 Hf (4 at 2.76 and 4 at 2.85 Å), 5 Mn (1 at 2.92, 2 at 3.19 and 2 at 3.21 Å) and 1 Co at 3.31 Å", "Co1": "8 Hf at 2.75 Å, 2 Mn at 3.11 Å and 4 Co (2 at 3.19 and 2 at 3.20 Å)", "Co2": "8 Hf at 2.78 Å, 4 Co (2 at 3.19 and 2 at 3.20 Å) and 2 Mn at 3.31 Å"}, "lowest_mixture_of_other_formulas": [{"formula": "HfMn2", "space_group": "P6_3/mmc", "share_of_atoms": 0.5, "formation_energy_eV_per_atom": -0.192, "structure_is_from": "the Materials Project"}, {"formula": "HfCo", "space_group": "Pm-3m", "share_of_atoms": 0.333, "formation_energy_eV_per_atom": -0.412, "structure_is_from": "the Materials Project"}, {"formula": "Hf", "share_of_atoms": 0.167}], "energy_above_that_mixture_meV_per_atom": 96}, "notes_on_the_results": {"notes": ["The crystal's relaxation began in space group P4/mmm with 6 atoms in the primitive cell, and didn't keep that symmetry."]}, "run_times": {"relaxation_and_ground_state": ["The learned potential PET-OMat, first guess at the structure, which DFT may not use (6 atoms): 8 s on 4 vCPUs (AMD EPYC).", "Our DFT code, r²SCAN single point, 23 runs: from 9 s (6 atoms, 486 k-points, light settings) to 62 s (12 atoms, 324 k-points, spin-polarised, light settings) on 4 vCPUs (AMD EPYC), summing to 10 min.", "Our DFT code, r²SCAN single point, 4 runs (12 atoms, spin-polarised): from 20 s to 55 s (both of those: 300 k-points, light settings) on 16 vCPUs (AMD EPYC), summing to 2.5 min.", "Our DFT code, r²SCAN relaxation, 12 runs (spin-polarised): from 11 s (6 atoms, 392 k-points, 5 steps) to 61 s (12 atoms, 216 k-points, 11 steps) on 16 vCPUs (AMD EPYC), summing to 4.4 min.", "Our DFT code, r²SCAN single point, 11 runs (spin-polarised, light settings): from 37 s (6 atoms, 432 k-points) to 71 s (12 atoms, 294 k-points) on 4 vCPUs (AMD EPYC), summing to 8.8 min.", "Our DFT code, r²SCAN single point (12 atoms, 400 k-points, spin-polarised, light settings): 3.3 min on 32 vCPUs (AMD EPYC).", "Our DFT code, r²SCAN single point, 2 runs (12 atoms, spin-polarised, light settings): 85 s (256 k-points) and 7.2 min (300 k-points) on 16 vCPUs (AMD EPYC).", "Our DFT code, r²SCAN relaxation, 2 runs (12 atoms, 192 k-points, spin-polarised, 8 steps): 3.5 to 4.5 min each on 16 vCPUs (AMD EPYC).", "Our DFT code, r²SCAN single point with band energies (12 atoms, 480 k-points, bands at 222 k-points, spin-polarised): 72 s on 16 vCPUs (AMD EPYC).", "Our DFT code, r²SCAN single point with density of states (12 atoms, 135 k-points, 1,080-point k-mesh for the density of states, spin-polarised): 35 s on 16 vCPUs (AMD EPYC).", "Our DFT code, r²SCAN+SOC single point with density of states (12 atoms, 135 k-points, 1,080-point k-mesh for the density of states): 2.1 min on 16 vCPUs (AMD EPYC).", "Together these used 10 vCPU-hours."]}}